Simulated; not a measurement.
{"formula": "K3NaOs2O8", "space_group": "P-3m1", "property": "relaxed structure and formation energy", "method": {"name": "r²SCAN", "program": "dft", "known_error": "On oxides and halides in our tests, it missed measured formation enthalpies by 0.07 eV per atom and volumes by 1% on average. Its competing phases and elements may have used any of our builds. Put on one zero, their energies agreed within 0.13 meV per atom in nine of ten, but about one magnetic run in fifty ended in another state."}, "notes": ["A learned potential took the relaxation's first steps, and DFT finished it. No distortion of lower symmetry was looked for, except any that an order of spins or orbitals brings, so the crystal may be unstable against one.", "The values with spin–orbit coupling rest on a further run, with no atom moved and the spins started along c. All the others leave it out.", "The hull is built from a list of measured and predicted phases of these elements, in the same method. Most of those were relaxed by a learned potential and then loosely by DFT, which in a few left the potential's cell as it was.", "In our tests the cohesive energies of 22 transition metals missed by 0.4 eV per atom on average, and a compound carries its elements' errors in proportion.", "A label such as K1 counts that element's sites, in the structure's order.", "The formation energy is relative to bcc K, bcc Na, hcp Os and O₂ molecules.", "Our list of phases has no other structure of this formula, so none was compared.", "Its gap is called direct or indirect in the zone of the magnetic cell, which is twice as large as the crystal's primitive cell and folds its bands.", "With spin–orbit coupling a gap in r²SCAN is usually too narrow, so it needn't be nearer the real one than the gap without.", "The magnetic orders were compared without spin–orbit coupling, which is strong on Os, and can change which is lowest.", "r²SCAN can choose the wrong magnetic order, or give one to a crystal that really has none."], "caution": "Some of these results are doubtful; see the notes after them.", "structure": {"cell": {"a": 5.94, "c": 7.673}, "sites": [["K", "1a", 0, 0, 0], ["K", "2d", "1/3", "2/3", 0.3568], ["Na", "1b", 0, 0, 0.5], ["Os", "2d", "1/3", "2/3", 0.7953], ["O", "2d", "1/3", "2/3", 0.0256], ["O", "6i", 0.1744, 0.8256, 0.6973]], "relaxed_in": "r²SCAN", "before_relaxation": {"source": "a calculated one, made by putting other elements into a structure from the Materials Project or the Crystallography Open Database and relaxing it with the learned potential PET-OMat", "space_group": "P-3m1", "cell": {"a": 6.108, "c": 7.83}, "sites": [["K", "1a", 0, 0, 0], ["K", "2d", "1/3", "2/3", 0.3493], ["Na", "1b", 0, 0, 0.5], ["Os", "2d", "1/3", "2/3", 0.791], ["O", "2d", "1/3", "2/3", 0.0189], ["O", "6i", 0.1761, 0.8239, 0.6951]]}}, "values": {"formation_energy_eV_per_atom": -1.501, "energy_above_hull_meV_per_atom": 62, "cohesive_energy_eV_per_atom": 4.54, "band_gap_eV": 1.25, "gap_is_direct": false, "least_direct_gap_eV": 1.29, "density_g_per_cm3": 4.59, "volume_Å3_per_atom": 16.75, "magnetic_order": "antiferromagnetic", "kind_of_order_is_decided_in_this_method": true, "net_moment_μB_per_formula_unit": 0.0, "formation_energy_with_spin_orbit_eV_per_atom": -1.501, "band_gap_with_spin_orbit_eV": 1.11, "dimensions_of_bonding": 3, "is_polar": false, "nearest_neighbours_Å": {"Os–O": 1.77, "Na–O": 2.35, "K–O": 2.54}, "neighbours": {"K1": "12 O (6 at 2.94 and 6 at 3.44 Å) [distorted KO₁₂ icosahedron]", "K2": "10 O (1 at 2.54, 6 at 3.00 and 3 at 3.08 Å)", "Na": "6 O at 2.35 Å [NaO₆ octahedron, angles 83 to 97°]", "Os": "4 O (1 at 1.77 and 3 at 1.80 Å) [OsO₄ tetrahedron, angles 104 to 115°]", "O1": "1 Os at 1.77 Å and 4 K (1 at 2.54 and 3 at 3.44 Å)", "O2": "1 Os at 1.80 Å, 1 Na at 2.35 Å and 4 K (1 at 2.94, 2 at 3.00 and 1 at 3.08 Å)"}, "shortest_distances_of_other_pairs_Å": {"K–Os": 3.37, "K–Na": 3.6}, "lowest_mixture_of_other_formulas": [{"formula": "K2OsO4", "space_group": "Amm2", "share_of_atoms": 0.75, "formation_energy_eV_per_atom": -1.574, "structure_is_from": "our own calculations"}, {"formula": "Na2OsO4", "space_group": "Pba2", "share_of_atoms": 0.25, "formation_energy_eV_per_atom": -1.529, "structure_is_by_analogy": true}], "energy_above_that_mixture_meV_per_atom": 62}, "notes_on_the_results": {"notes": ["Through its 6 O, Na shares corners with 6 Os. Through its 4 O, Os shares corners with 3 Na. That count leaves out K.", "Without a U, the gap in r²SCAN of a compound with moments on an open d shell can be several times too narrow."]}, "run_times": {"relaxation_and_ground_state": ["The learned potential PET-MAD, first guess at the structure, which DFT may not use (14 atoms): 15 s on 4 vCPUs (AMD EPYC).", "r²SCAN single point, 7 runs: from 9 s (14 atoms, 48 k-points, light settings) to 34 s (28 atoms, 32 k-points, spin-polarised, light settings) on 4 vCPUs (Intel Xeon), summing to 2.1 min.", "r²SCAN single point, 8 runs (spin-polarised): from 8 s (28 atoms, 24 k-points, light settings) to 56 s (28 atoms, 144 k-points) on 16 vCPUs (Intel Xeon), summing to 2.7 min.", "r²SCAN relaxation (14 atoms, 36 k-points, spin-polarised, 6 steps): 27 s on 4 vCPUs (Intel Xeon).", "r²SCAN single point with band energies, 4 runs (28 atoms, spin-polarised): from 11 s (16 k-points, bands at 14 k-points) to 65 s (144 k-points, bands at 72 k-points) on 16 vCPUs (Intel Xeon), summing to 2.8 min.", "r²SCAN+SOC single point with band energies, 2 runs (28 atoms, 16 k-points): 42 s (bands at 14 k-points) and 58 s (with a search for the band edges over many further k-points) on 16 vCPUs (Intel Xeon).", "Together these used 2.1 vCPU-hours."]}}